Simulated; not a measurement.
{"formula": "ScCoSi", "space_group": "Pnma", "property": "electron–phonon coupling and superconductivity", "method": {"name": "An attempt at harmonic phonons and their coupling to the electrons by linear response in r²SCAN, without spin–orbit coupling, and then at the isotropic Eliashberg equations, with an assumed μ* of 0.13, the conventional value (arXiv:cond-mat/9604124), which we take at the phonons' root mean square energy", "program": "dft", "known_error": "In our tests on 39 superconductors it gave 0.3 to 5.5 times the measured transition temperature, and typically 1.3 times, on 20 its λ was typically 1.5 times the value inferred from experiment, and a few metals that hardly superconduct, or don't, got transitions of up to 12 K."}, "caution": "Some of these results are doubtful; see the notes after them.", "structure": {"cell": {"a": 6.445, "b": 3.979, "c": 6.789}, "sites": [["Sc", "4c", 0.0106, 0.25, 0.1958], ["Co", "4c", 0.3491, 0.25, 0.9408], ["Si", "4c", 0.2048, 0.25, 0.6105]], "relaxed_in": "r²SCAN", "starting_structure": "a calculated one from the Materials Project"}, "values": {"electron_phonon_coupling_lambda": null, "superconducting_temperature_K": null}, "ground_state": {"method": "r²SCAN", "program": "dft", "energy_above_hull_meV_per_atom": 0, "magnetic_order": "antiferromagnetic"}, "notes_on_the_results": {"notes": ["No value is given. The ground state has moments, which a run in PBEsol didn't keep, and this calculation is of the crystal without them.", "It is a semimetal or a poor metal, with a plasma energy of 1.5 eV in r²SCAN, whose few carriers depend too much on the functional and the mesh. The run's numbers follow all the same. They may be far off.", "The DFT code relaxed the crystal again in r²SCAN, where its volume is 0.7% smaller. Linear response gave its harmonic phonons and their coupling to the electrons, on a mesh that stands for a supercell 12 Å wide. The electrons' smearing of 0.4 eV, with which the phonons were calculated, can hide a weak charge-density wave. For the sums over the Fermi surface, the phonons and their coupling were interpolated onto a much denser mesh.", "Coupling: λ = 0.31, with 0.50 states per eV per atom at r²SCAN's Fermi level. The density of states is averaged over much less than 0.1 eV, and a mean over that range differs from it. The phonons that couple have a logarithmic mean of 24.8 meV and a root mean square of 29.0 meV, so λ⟨ω²⟩ = 257 meV². That product goes inversely as the mass of the atoms that move, so it weighs light atoms most, and compares the strength of scattering only between crystals of like masses. The highest phonon is 53.8 meV.", "Phonons under 24.6 meV give half of λ. By wavevector, the 28% of the zone that couples most strongly gives half. The three lowest of the 36 branches give 16%. By the atoms that move, Sc gives 0.11, Co gives 0.11 and Si gives 0.08.", "Transition: the isotropic Eliashberg equations give none down to 0.1 K with an assumed repulsion of μ* = 0.13, and 0.15 K with 0.10. The anisotropic equations, which let the gap vary over the Fermi surface as it can in a clean crystal, and follow the density of states away from the Fermi level, give 0.12 K.", "The coupling makes the electrons 1 + λ = 1.31 times as heavy, and with that their heat capacity over the temperature is γ = 4.59 mJ/(mol K²) per formula unit. The bands alone give a plasma energy of E = 1.5 eV and a Fermi speed of v = 0.16 × 10⁶ m/s, in the mean over directions. With no isotropic transition, no gap, penetration depth or coherence length is given.", "With an eighth of the points on the mesh for the Fermi surface, λ comes out within 1%. The full mesh's density of states is within 3% of the converged one. The phonons' own mesh wasn't refined. At q = (0, 0, 0.5), q = (0, 0.5, 0), q = (0, 0.5, 0.5), q = (0.5, 0, 0.5), q = (0.5, 0.5, 0) and q = (0.5, 0.5, 0.5) in the reciprocal axes of the cell that is given, where a distortion would double the primitive cell, the phonons are merely interpolated, so an instability there could be missed.", "The remaining notes are on the crystal's structure and ground state.", "DFT often gives a metal weak moments that the real one lacks, so this one's may not be real."]}, "run_times": {"this_property": ["r²SCAN single point (12 atoms, 54 k-points): 5 s on 4 vCPUs (AMD EPYC 9R45).", "r²SCAN single point (12 atoms, 540 k-points): 6 s on 16 vCPUs (AMD EPYC).", "r²SCAN relaxation (12 atoms, 224 k-points, 5 steps): 30 s on 4 vCPUs (Intel Xeon 6975P-C).", "r²SCAN DFPT electron–phonon coupling with its ground state, Boltzmann resistivity and Eliashberg equations (12 atoms, 324 k-points, 12-point q-mesh, 6,144-point fine k- and q-mesh): 37 min on 60 vCPUs (Intel Xeon).", "Together these used 37 vCPU-hours."]}}